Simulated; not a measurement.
{"formula": "Rb3NaCu2Cl8", "space_group": "C2/m", "property": "band gap", "method": {"name": "HSE06, without phonons or spin–orbit coupling", "program": "dft", "known_error": "In our tests on 44 magnetic insulators of 3d metals, HSE06 missed the measured gap, mostly an edge of absorption, by 0.7 eV on average, and was usually too wide."}, "notes": ["Whether the gap is direct is judged in the zone of the magnetic cell, which is twice as large as the crystal's primitive cell and folds its bands.", "The remaining notes are on the crystal's structure and ground state.", "r²SCAN+rVV10 can choose the wrong magnetic order, or give one to a crystal that really has none."], "caution": "The crystal's structure or ground state is in some doubt; see the notes after the results.", "structure": {"cell": {"a": 12.068, "b": 7.181, "c": 9.054, "beta": 94.72}, "sites": [["Rb", "2a", 0, 0, 0], ["Rb", "4i", 0.3464, 0, 0.6245], ["Na", "2c", 0, 0, 0.5], ["Cu", "4i", 0.3194, 0, 0.2016], ["Cl", "4i", 0.1684, 0, 0.324], ["Cl", "4i", 0.351, 0, 0.9701], ["Cl", "8j", 0.0946, 0.2415, 0.6988]], "relaxed_in": "r²SCAN+rVV10", "starting_structure": "a calculated one from the Alexandria database"}, "values": {"band_gap_eV": 2.33, "gap_type": "direct", "least_direct_gap_eV": 2.33, "sizes_of_the_largest_moments_within_atomic_spheres_μB": {"Cu": 0.69}}, "ground_state": {"method": "r²SCAN+rVV10", "program": "dft", "energy_above_hull_meV_per_atom": 74, "band_gap_eV": 0.42, "magnetic_order": "antiferromagnetic"}, "notes_on_the_results": {"notes": ["The remaining notes are on the crystal's structure and ground state.", "The crystal's relaxation began in space group P-3m1 with 14 atoms in the primitive cell, and didn't keep that symmetry.", "Against the structure on which the magnetic orders were first compared, the lowest one's relaxation strains the crystal by up to 5.0% and shifts atoms by up to 0.23 Å."]}, "run_times": {"this_property": ["HSE06 single point with band energies (28 atoms, 12 k-points, bands at 6 k-points, spin-polarised): 1.8 min on 32 vCPUs (Intel Xeon)."]}}